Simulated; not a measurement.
{"formula": "Pb4(CO3)Cl6·H2O", "space_group": "P2_1/m", "property": "vacancy", "of": {"defect": "H vacancy", "charge": 0}, "method": {"name": "r²SCAN+rVV10 supercell, relaxed in a fixed cell", "program": "dft", "known_error": "In 25 pure metals the vacancy's energy was 0.3 eV from the measured one on average and up to 1.1 eV off, and five vacancies other than O's in compounds with a gap were 0.2 to 1.1 eV too low; no alloy or metallic compound was checked, and of magnetic compounds only two oxides, whose O vacancies were 0.3 and 0.9 eV too high."}, "notes": ["It is in a supercell of 102 atoms that repeats every 10.1 Å.", "In the compound the chemical potential of H is at most its element's, and wherever it is lower, the vacancy costs less by as much.", "This functional tends to spread holes that may really be localised, with a distortion and a deep level, and no starting structure was made to localise a single one.", "Only the neutral defect was calculated, though in a crystal with a gap a charged one may cost less.", "The values leave out spin–orbit coupling.", "The remaining notes are on the crystal's structure and ground state.", "The gap in r²SCAN+rVV10 is typically 20 to 30% too narrow, by our tests.", "With spin–orbit coupling a gap in r²SCAN+rVV10 is usually too narrow, so it needn't be nearer the real one than the gap without."], "structure": {"cell": {"a": 4.176, "b": 9.162, "c": 16.496, "beta": 91.68}, "sites": [["Pb", "2e", 0.2406, 0.25, 0.4631], ["Pb", "2e", 0.2498, 0.25, 0.9856], ["Pb", "4f", 0.3065, 0.5119, 0.7675], ["H", "4f", 0.258, 0.6667, 0.3976], ["C", "2e", 0.9097, 0.25, 0.7446], ["O", "2e", 0.173, 0.25, 0.7883], ["O", "2e", 0.7466, 0.25, 0.5655], ["O", "4f", 0.2094, 0.6273, 0.2788], ["Cl", "2e", 0.2143, 0.25, 0.2821], ["Cl", "2e", 0.7576, 0.25, 0.1043], ["Cl", "4f", 0.2606, 0.5495, 0.0863], ["Cl", "4f", 0.2666, 0.5296, 0.5869]], "relaxed_in": "r²SCAN+rVV10", "starting_structure": "a measured one from the Crystallography Open Database"}, "values": {"formation_energy_with_its_atom_put_in_its_element_eV": 3.05, "the_same_with_no_atom_moved_eV": 3.62, "element_as": "H₂ molecules", "change_of_net_moment_muB": null}, "ground_state": {"method": "r²SCAN+rVV10", "program": "dft", "energy_above_hull_meV_per_atom": 0, "magnetic_order": "none"}, "notes_on_the_results": {"notes": ["Relaxing moves the nearest atom, O, by 0.14 Å outwards. The only distance that shortens by 0.4 Å or more, to under 3.6 Å, is O–Pb, from 2.70 to 2.29 Å.", "It has no moment in this cell, where both spins share an odd number of electrons equally, though a lone vacancy would have at least one unpaired. The crystal's gap in r²SCAN+rVV10 is 3.93 eV, and the vacancy leaves 1.0 holes in the valence band or near it. Electrons or holes crowd the band of so small a cell, and an estimate of that, 0.05 eV, has been taken off the energy.", "A learned potential (PET-OMat) gave DFT its first guess, and found no other low minimum by pushing the atoms around this vacancy. From the undistorted crystal, DFT reached the same energy."]}, "run_times": {"this_property": ["The learned potential PET-OMat, relaxations of a supercell with a vacancy (101 atoms, 1 defect position): 4.1 min on 16 vCPUs (AMD EPYC).", "r²SCAN+rVV10 relaxation in a fixed cell, 3 runs (4 k-points): from 50 s (101 atoms, 7 steps) to 95 s (101 atoms, 11 steps) on 16 vCPUs, summing to 3.4 min.", "r²SCAN+rVV10 single point, 8 runs: from 14 s (34 atoms, 36 k-points) to 72 s (101 atoms, 12 k-points) on 16 vCPUs (AMD EPYC), summing to 6.1 min.", "r²SCAN+rVV10 single point (34 atoms, 12 k-points): 19 s on 4 vCPUs (AMD EPYC).", "Together these used 3.6 vCPU-hours.", "Its runs, timed or not, include those on the perfect crystal, but not any shared ones behind its element's energy."]}}